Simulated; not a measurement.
{"material": "amorphous SiO₂/largely crystalline HfO₂ with an oxide layer of 75% Sm and 25% P", "family": "dipole layers between amorphous silica and largely crystalline hafnia", "design": {"dopant": "Sm", "codopant": "P", "share": 25}, "added_cations_1e14_per_cm2": {"P": 1.81, "Sm": 5.44}, "method": "Learned potentials made this structure. NEP89 quenched the two films, and PET-MAD relaxed them, and then, with every mass set to 25 u, melted the middle of the stack at 5000 K, held it at 3200 K for 4.5 ps, cooled it to 1400 K in 9 ps and then to 100 K, and relaxed it. r²SCAN in our DFT code at 500 eV (PAW, Γ point, dipole correction) then relaxed it for up to 12 steps, towards 0.12 eV/Å. Atoms tagged 0 stayed where the potentials put them, and those tagged 2 moved as one body. The undoped stacks' and crystalline oxides' values were calculated beforehand in our DFT code, with the same PAW files. A threshold shift is the vacuum step of a blank, which is the same stack with a layer of HfO₂, less this stack's. The learned potential is poor for open 4f shells, so it melted Y in place of Sm, and only the DFT relaxation tells the two apart. There Sm is trivalent, with its 4f electrons held in the core, so their levels are left out of the gap. In trials with P alone, no chain of bonds joined the silica to the hafnia in 3 of 16 cells. The shift of such a cell is that of two separate faces with the oxide between them, and not of a bonded gate stack.", "check_against_measurements": "This method missed its check: for six elements, differences between mean shifts were 0.32 V off, where 0.25 was allowed and predicting no change gives 0.44. That supports a large change's direction, and not its size. The other quantities are unchecked. No measured shift was compared for P. No measured shift was compared for Sm.", "limits": "There is no silicon channel, gate metal or fixed charge, and the layer was put at the interface by hand. The potentials have no explicit long-range electrostatics. PET-MAD's energies favour large dipoles more than r²SCAN's do, so it probably exaggerates differences between layers. The slab's free faces can set its gap. The melt's height is fixed by an assumed volume for each oxide, which the added thickness mostly repeats.", "note": "This is one small glass. Its step scatters from glass to glass by 0.6 to 1.2 V, depending on the layer, so only the mean of many is a prediction. A state's shares are as our DFT code divides it among the atoms, and another division would give other shares.", "caution": "Some of these results are doubtful; see the notes after them.", "zero_of_the_shifts": "The blank only adds HfO₂ to HfO₂, which should shift nothing, yet its vacuum step lies 0.26 ± 0.05 V from that of the stack with no layer, for an unknown cause. So the zero of these shifts is unsure by about that much, and those from the blank were mostly more negative than the measured ones.", "threshold_shift_of_all_cells_V": {"mean": -0.531, "standard_error": 0.08, "cells": 126, "mean_from_the_stack_with_no_layer": -0.278}, "r2SCAN": {"vacuum_step_hafnia_less_silica_eV": -2.527, "slab_gap_eV": 4.062, "highest_filled_state_shares": {"Si": 0.02, "O": 0.95, "Hf": 0.0, "Sm": 0.03, "P": 0.0}, "lowest_empty_state_shares": {"Si": 0.0, "O": 0.4, "Hf": 0.6, "Sm": 0.0, "P": 0.0}, "threshold_shift_V": 0.834, "largest_force_left_eV_per_angstrom": 1.622, "dopants": {"P": {"effective_coordination_number": 3.94, "oxygen_bond_angstrom": 1.538, "share_of_its_oxygens_on_Si": 0.0, "share_of_its_oxygens_on_Hf": 0.62}, "Sm": {"effective_coordination_number": 5.5, "oxygen_bond_angstrom": 2.341, "share_of_its_oxygens_on_Si": 0.38, "share_of_its_oxygens_on_Hf": 0.55}}, "Si_O_Si_bridges": 42, "oxygens_on_one_Si": 12, "O_O_bonds": 0}, "structure_from_the_learned_potentials": {"cell_angstrom": [10.5, 10.5, 30.0], "elements": "Si O O O O O Si O O O O O Si Si O Si O O O Si O O O Si O Si Si Si O O Si Si O Si Si Si O O O Si Si O Si O O Si O O O O O Si O Si O O O O Si O Si O Si O O O O O O O O O O O O O O O Hf Hf O O O O O Hf Hf Hf Hf O O O O O O O Hf O Hf Hf O Hf O Hf Hf O O O O O Hf O O O O O O Hf O O O Hf O O Hf Hf O Hf O O Hf O Hf Hf O Hf O O O O O O Hf Hf O O Sm O P Sm Sm O Sm O O Sm O O O O O O P O Sm O", "tags": "1101111100111111100001001000011101100010000010000010101010100010111001111112221212212121112122112122222122211121121221121211111222122122111222111111111111111111111111", "positions_angstrom": [[10.457, 1.943, 11.809], [4.509, 5.202, 12.879], [5.498, 1.942, 7.927], [7.656, 6.722, 12.147], [8.866, 1.8, 12.233], [3.504, 8.398, 9.754], [2.666, 7.01, 9.496], [8.966, 2.879, 16.145], [8.62, 5.064, 6.827], [3.021, 6.167, 8.134], [4.107, 1.81, 12.543], [7.784, 4.163, 11.586], [4.856, 8.704, 10.608], [7.489, 2.655, 12.09], [4.834, 7.672, 11.85], [0.232, 6.335, 14.154], [5.767, 5.597, 10.642], [2.45, 4.68, 5.924], [6.457, 4.384, 8.156], [3.416, 8.642, 6.388], [3.221, 0.674, 7.567], [8.095, 5.839, 9.497], [1.993, 8.897, 7.184], [6.089, 3.212, 7.105], [8.824, 3.181, 18.738], [8.752, 9.887, 7.449], [2.376, 6.126, 6.619], [6.188, 8.374, 7.939], [5.011, 3.895, 6.101], [3.912, 1.634, 10.028], [4.512, 6.09, 11.572], [4.882, 1.258, 11.262], [9.232, 0.253, 6.15], [7.364, 5.63, 10.953], [9.604, 3.708, 17.358], [0.744, 7.982, 7.711], [3.233, 3.182, 7.92], [9.786, 8.64, 7.622], [1.126, 7.515, 9.247], [7.53, 5.58, 7.943], [8.826, 3.444, 6.729], [0.48, 1.343, 7.767], [0.002, 1.269, 6.208], [3.533, 9.895, 5.358], [3.103, 6.036, 10.721], [3.462, 3.5, 6.321], [7.404, 2.807, 6.257], [4.726, 8.61, 7.322], [8.807, 0.345, 8.769], [3.287, 2.171, 5.414], [1.979, 9.317, 16.947], [3.953, 1.818, 8.469], [0.468, 3.445, 12.184], [2.821, 0.724, 5.961], [0.347, 6.942, 15.617], [9.991, 2.781, 5.801], [6.384, 1.884, 11.164], [9.069, 2.975, 8.271], [8.277, 7.566, 13.454], [6.768, 6.92, 7.521], [9.789, 1.638, 8.828], [0.836, 6.633, 6.781], [1.043, 4.128, 13.522], [7.237, 9.408, 7.275], [4.942, 10.15, 11.311], [1.577, 5.693, 13.428], [3.588, 2.209, 17.033], [3.229, 7.18, 5.707], [1.272, 0.677, 5.447], [9.908, 7.346, 13.186], [6.001, 7.316, 18.928], [6.093, 8.554, 9.553], [5.858, 3.567, 18.714], [9.079, 5.253, 17.039], [0.732, 1.906, 20.082], [9.976, 5.382, 24.593], [1.919, 5.388, 24.632], [7.487, 3.64, 22.824], [2.115, 1.993, 18.582], [0.771, 0.132, 24.213], [6.05, 1.785, 20.431], [10.013, 3.632, 22.635], [1.92, 8.881, 24.632], [6.667, 1.201, 16.773], [4.72, 5.394, 24.574], [9.969, 0.282, 20.496], [3.351, 8.886, 23.098], [9.888, 3.67, 20.534], [1.879, 5.444, 18.37], [3.458, 8.884, 20.838], [4.722, 1.893, 24.576], [8.77, 8.99, 20.974], [10.013, 7.134, 22.636], [4.762, 7.138, 22.615], [0.71, 3.685, 17.743], [0.928, 0.848, 12.411], [8.604, 5.39, 23.12], [8.131, 6.685, 14.882], [8.603, 1.89, 23.12], [0.771, 7.134, 24.214], [7.489, 7.142, 22.824], [6.012, 0.142, 24.208], [4.72, 8.891, 24.572], [2.234, 8.692, 18.881], [0.772, 3.633, 24.215], [2.233, 0.134, 22.814], [4.761, 3.637, 22.619], [3.221, 0.192, 18.907], [0.766, 9.241, 20.046], [0.795, 5.071, 20.113], [6.013, 3.641, 24.207], [7.098, 8.229, 16.954], [5.712, 3.811, 15.615], [7.16, 5.391, 24.637], [3.534, 1.862, 20.939], [2.235, 3.637, 22.817], [9.976, 8.89, 24.592], [9.219, 7.325, 16.766], [8.521, 0.23, 19.036], [1.922, 1.883, 24.632], [3.198, 6.922, 19.169], [6.013, 7.141, 24.204], [4.255, 5.361, 20.991], [8.803, 5.29, 21.0], [4.577, 4.081, 17.195], [4.702, 7.269, 20.527], [0.95, 0.145, 15.14], [3.352, 1.886, 23.1], [7.163, 1.893, 24.642], [7.485, 0.143, 22.826], [4.718, 3.445, 20.462], [7.16, 8.893, 24.638], [3.351, 5.389, 23.1], [4.765, 0.136, 20.48], [2.232, 7.137, 22.813], [8.603, 8.892, 23.118], [8.834, 1.92, 21.072], [6.018, 8.924, 20.85], [3.012, 5.169, 16.78], [4.76, 0.14, 22.619], [9.98, 1.883, 24.588], [10.011, 0.13, 22.633], [7.439, 8.972, 19.385], [7.163, 1.766, 18.644], [8.736, 7.553, 18.742], [5.693, 6.051, 16.829], [4.597, 0.182, 16.943], [5.933, 10.395, 18.787], [0.718, 10.151, 16.548], [2.473, 0.862, 13.793], [6.942, 0.481, 14.644], [9.927, 9.328, 16.688], [10.098, 7.058, 20.341], [10.471, 1.897, 10.215], [4.599, 8.384, 17.129], [4.464, 3.461, 13.923], [10.122, 4.718, 14.274], [0.813, 7.164, 18.313], [6.896, 2.66, 13.616], [2.16, 3.121, 14.153], [4.798, 0.383, 14.789], [3.172, 3.769, 19.073], [5.794, 7.459, 17.346], [7.738, 9.061, 13.72], [7.845, 4.427, 15.135], [0.723, 0.847, 17.542]]}, "structure_after_r2SCAN": {"cell_angstrom": [10.5, 10.5, 30.0], "elements": "Si O O O O O Si O O O O O Si Si O Si O O O Si O O O Si O Si Si Si O O Si Si O Si Si Si O O O Si Si O Si O O Si O O O O O Si O Si O O O O Si O Si O Si O O O O O O O O O O O O O O O Hf Hf O O O O O Hf Hf Hf Hf O O O O O O O Hf O Hf Hf O Hf O Hf Hf O O O O O Hf O O O O O O Hf O O O Hf O O Hf Hf O Hf O O Hf O Hf Hf O Hf O O O O O O Hf Hf O O Sm O P Sm Sm O Sm O O Sm O O O O O O P O Sm O", "tags": "1101111100111111100001001000011101100010000010000010101010100010111001111112221212212121112122112122222122211121121221121211111222122122111222111111111111111111111111", "positions_angstrom": [[10.267, 1.424, 11.686], [4.592, 5.315, 12.991], [5.498, 1.942, 7.927], [7.682, 6.436, 12.207], [8.62, 1.297, 11.737], [3.469, 8.388, 9.773], [2.667, 6.984, 9.513], [8.354, 2.12, 16.012], [8.62, 5.064, 6.827], [3.021, 6.167, 8.134], [3.828, 1.854, 12.674], [7.777, 3.915, 11.518], [4.811, 8.753, 10.61], [7.407, 2.378, 11.939], [4.935, 7.664, 11.798], [-0.011, 5.685, 14.294], [5.771, 5.462, 10.679], [2.45, 4.68, 5.924], [6.457, 4.384, 8.156], [3.416, 8.642, 6.388], [3.221, 0.674, 7.567], [8.094, 5.76, 9.516], [1.993, 8.897, 7.184], [6.089, 3.212, 7.105], [8.407, 2.21, 18.654], [8.752, 9.887, 7.449], [2.376, 6.126, 6.619], [6.188, 8.374, 7.939], [5.011, 3.895, 6.101], [3.748, 1.627, 10.028], [4.581, 6.079, 11.596], [4.602, 1.309, 11.359], [9.232, 0.253, 6.15], [7.378, 5.415, 10.955], [9.085, 2.849, 17.241], [0.744, 7.982, 7.711], [3.233, 3.182, 7.92], [9.786, 8.64, 7.622], [1.125, 7.488, 9.247], [7.53, 5.58, 7.943], [8.826, 3.444, 6.729], [0.48, 1.343, 7.767], [0.002, 1.269, 6.208], [3.533, 9.895, 5.358], [3.149, 6.035, 10.76], [3.462, 3.5, 6.321], [7.404, 2.807, 6.257], [4.726, 8.61, 7.322], [8.807, 0.345, 8.769], [3.287, 2.171, 5.414], [1.738, 8.306, 16.955], [3.953, 1.818, 8.469], [0.107, 2.905, 12.276], [2.821, 0.724, 5.961], [0.209, 6.002, 15.83], [9.991, 2.781, 5.801], [6.082, 1.903, 11.104], [9.069, 2.975, 8.271], [8.223, 7.2, 13.575], [6.768, 6.92, 7.521], [9.789, 1.638, 8.828], [0.836, 6.633, 6.781], [0.483, 3.402, 13.707], [7.237, 9.408, 7.275], [4.726, 10.171, 11.393], [1.324, 4.878, 13.66], [3.107, 0.976, 17.085], [3.229, 7.18, 5.707], [1.272, 0.677, 5.447], [9.883, 6.908, 13.427], [5.593, 6.177, 18.839], [6.049, 8.64, 9.549], [5.414, 2.563, 18.73], [8.629, 4.428, 17.044], [0.242, 0.856, 20.085], [9.485, 4.309, 24.572], [1.428, 4.315, 24.611], [6.996, 2.566, 22.803], [1.811, 0.806, 18.796], [0.28, -0.941, 24.192], [5.55, 0.749, 20.477], [9.522, 2.558, 22.614], [1.429, 7.808, 24.611], [6.153, 0.469, 16.882], [4.229, 4.321, 24.553], [9.485, -0.795, 20.479], [2.86, 7.813, 23.076], [9.442, 2.6, 20.477], [1.473, 4.33, 18.198], [3.004, 7.764, 20.842], [4.231, 0.82, 24.554], [8.292, 7.963, 20.972], [9.522, 6.06, 22.615], [4.271, 6.065, 22.594], [0.204, 2.85, 17.497], [0.663, 0.306, 12.357], [8.113, 4.316, 23.099], [7.985, 6.227, 14.94], [8.112, 0.816, 23.099], [0.28, 6.061, 24.193], [6.998, 6.068, 22.803], [5.521, -0.931, 24.186], [4.23, 7.818, 24.55], [1.805, 7.619, 18.897], [0.281, 2.56, 24.194], [1.742, -0.939, 22.793], [4.27, 2.564, 22.598], [2.861, -0.966, 18.968], [0.331, 8.228, 20.036], [0.367, 3.939, 19.977], [5.522, 2.567, 24.186], [6.732, 7.392, 17.072], [5.049, 2.808, 15.35], [6.67, 4.318, 24.616], [3.009, 0.805, 20.829], [1.744, 2.564, 22.796], [9.485, 7.817, 24.571], [8.994, 6.474, 16.822], [8.099, -0.821, 18.989], [1.432, 0.81, 24.611], [2.798, 5.859, 19.097], [5.522, 6.068, 24.183], [3.749, 4.293, 20.98], [8.343, 4.204, 20.986], [4.173, 2.664, 17.086], [4.266, 6.169, 20.462], [0.86, -0.717, 15.169], [2.861, 0.813, 23.079], [6.672, 0.82, 24.621], [6.994, -0.93, 22.804], [4.238, 2.416, 20.43], [6.67, 7.82, 24.617], [2.86, 4.316, 23.079], [4.359, -0.963, 20.464], [1.741, 6.063, 22.792], [8.112, 7.819, 23.097], [8.32, 0.869, 21.014], [5.553, 7.826, 20.791], [2.812, 4.027, 16.686], [4.269, -0.934, 22.598], [9.49, 0.81, 24.567], [9.52, -0.943, 22.612], [7.0, 7.934, 19.334], [6.748, 0.778, 18.746], [8.38, 6.596, 18.75], [5.713, 5.089, 16.552], [4.25, -1.015, 16.781], [5.533, 9.382, 18.783], [0.54, 9.215, 16.522], [2.309, 0.31, 13.789], [6.702, 0.183, 14.627], [9.727, 8.426, 16.609], [9.719, 5.969, 20.339], [10.632, 1.723, 10.152], [4.265, 7.169, 16.939], [3.434, 3.739, 14.05], [9.641, 4.183, 14.287], [0.434, 6.119, 18.305], [7.034, 2.233, 13.512], [1.502, 2.385, 14.416], [4.54, -0.406, 14.685], [2.716, 2.689, 19.014], [5.533, 6.409, 17.255], [7.682, 8.683, 13.861], [7.248, 3.919, 15.116], [0.473, -0.168, 17.602]]}, "notes_on_the_results": {"known_limit": "Where our DFT code holds a lanthanide's 4f shell in the core, it uses pslibrary's PAW files with an added f projector. That projector was set by agreement with VASP, so a repeat in VASP isn't wholly independent. "}, "run_times": ["melt and quench of 2 cells with the learned potential PET-MAD, 64 runs (166 atoms): 2,978 to 6,451 s each on 4 vCPUs (AMD EPYC, Intel Xeon).", "r²SCAN relaxation in our DFT code, 128 runs (166 atoms): 169 to 1,270 s each on 16 vCPUs (AMD EPYC, Intel Xeon).", "HSE06 single point in our DFT code, 3 runs (166 atoms): 434 to 578 s each on 16 vCPUs (AMD EPYC)."]}